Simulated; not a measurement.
{"formula": "Ba3Mn2ScO9", "space_group": "P6_3/mmc", "property": "lattice thermal conductivity", "of": {"temperature_K": 600}, "method": {"name": "the phonons' Boltzmann equation with three-phonon, four-phonon and isotope scattering but none by electrons or spins, and wave-like tunnelling between branches, on forces from r²SCAN+U", "program": "The DFT code, phono3py 4.13 and FourPhonon 1.3, with our own scripts for the force constants", "known_error": "In our test on six metals, against the lattice's part in published calculations that have the electrons' scattering, three came within 15% and three were about 2 to 4 times too high, and four carbides and nitrides that we checked for their high values were 4 to 9 times too high."}, "notes": ["The crystal is taken as perfectly ordered, and any mixing of its elements on one kind of site, as in a solid solution, would usually lower the conductivity, and greatly if their masses differ widely.", "The conductivity is a mean over directions, for the perfect lattice as it is at 0 K, whether or not that survives to this temperature.", "The force constants were fitted to the forces in 42 randomly displaced supercells, without the long-range forces of Born charges, which need a gap.", "The forces are those of the ferromagnetic state that was calculated, at 0 K. Heat that the spins carry is left out, and so is their scattering of phonons. That scattering would lower the lattice's part, above all where the spins are disordered.", "The strongest bonds set the cubic forces' share, which says little of a loosely held atom.", "The carriers' medians are weighted by the heat that each mode carries, and that of the free path needn't be the product of the other two. These medians follow whichever modes still carry the heat, so more scattering can raise them.", "Branches are counted from the lowest at each wavevector.", "The phonons' mesh has 147 wavevectors, and a listed mode's share of the heat is that of all its equivalent wavevectors together. The modes nearest Γ also stand for the longer waves that the mesh misses, so their shares, and those of the lowest frequencies, depend on the mesh.", "Tunnelling between branches is in the conductivity, and is left out of the shares of the heat and of the medians.", "An element's sites are numbered in the order in which the structure lists them.", "The heat capacity and the diffusivity too are the vibrations' alone.", "The supercells' electrons are smeared by 0.2 eV, which weakens any anomaly that comes from the Fermi surface.", "Wavevectors q are in the reciprocal axes of the conventional cell.", "The remaining notes are on the crystal's structure and ground state.", "r²SCAN+U can choose the wrong magnetic order, or give one to a crystal that really has none."], "caution": "Some of these results are doubtful; see the notes after them.", "values": {"conductivity_W_per_m_K": 2.1, "conductivity_by_axis_W_per_m_K": {"a": 1.9, "b": 1.9, "c": 2.3}, "isotopically_pure_conductivity_W_per_m_K": 2.1, "conductivity_in_100_nm_grains_W_per_m_K": 1.7, "conductivity_by_axis_within_one_100_nm_grain_W_per_m_K": {"a": 1.6, "b": 1.6, "c": 1.9}, "frequency_below_which_heat_is_carried_in_100_nm_grains_cm-1": {"50%": 60, "90%": 231}, "percent_of_heat_by_the_lowest_three_branches_in_100_nm_grains": 57, "lattice_thermal_diffusivity_mm2_per_s": 0.7, "isochoric_heat_capacity_MJ_per_m3_K": 2.95, "heat_carriers": {"median_free_path_nm": 20, "median_speed_km_per_s": 3.1, "median_lifetime_ps": 5.4, "percent_of_heat_capacity_that_carries_half_the_heat": 0.38}, "frequency_below_which_heat_is_carried_cm-1": {"50%": 55, "90%": 198}, "percent_of_heat_by_frequency_cm-1": {"0 to 50": 40, "50 to 100": 40, "100 to 150": 3, "150 to 200": 7, "200 to 250": 3, "250 to 300": 1, "300 to 350": 1, "over 350": 4}, "percent_of_heat_by_branch": {"1": 18, "2": 25, "3": 21, "4": 3, "5": 8, "6": 1, "7 to 90": 24}, "modes_that_carry_the_most_heat": [{"branch": 3, "at": "q = (1/7, 0, 0)", "equivalent_wavevectors": 6, "frequency_cm-1": 56, "speed_km_per_s": 5.0, "lifetime_ps": 8.7, "percent_of_heat": 11.1}, {"branch": 2, "at": "q = (1/7, 0, 1/3)", "equivalent_wavevectors": 12, "frequency_cm-1": 44, "speed_km_per_s": 3.1, "lifetime_ps": 12, "percent_of_heat": 9.4}, {"branch": 2, "at": "q = (1/7, 0, 0)", "equivalent_wavevectors": 6, "frequency_cm-1": 34, "speed_km_per_s": 3.3, "lifetime_ps": 14, "percent_of_heat": 7.8}, {"branch": 1, "at": "q = (1/7, 0, 1/3)", "equivalent_wavevectors": 12, "frequency_cm-1": 42, "speed_km_per_s": 3.1, "lifetime_ps": 8.6, "percent_of_heat": 6.9}, {"branch": 5, "at": "q = (1/7, 0, 1/3)", "equivalent_wavevectors": 12, "frequency_cm-1": 66, "speed_km_per_s": 4.0, "lifetime_ps": 4.9, "percent_of_heat": 6.7}, {"branch": 3, "at": "q = (0, 0, 1/3)", "equivalent_wavevectors": 2, "frequency_cm-1": 48, "speed_km_per_s": 5.2, "lifetime_ps": 15, "percent_of_heat": 6.3}, {"branch": 1, "at": "q = (1/7, 0, 0)", "equivalent_wavevectors": 6, "frequency_cm-1": 30, "speed_km_per_s": 2.9, "lifetime_ps": 10, "percent_of_heat": 4.3}, {"branch": 1, "at": "q = (0, 0, 1/3)", "equivalent_wavevectors": 2, "frequency_cm-1": 26, "speed_km_per_s": 3.2, "lifetime_ps": 14, "percent_of_heat": 2.2}], "heat_capacity_weighted_anharmonic_linewidth_percent_of_frequency": 4.7, "cubic_forces_at_classical_thermal_displacements_percent_of_harmonic": 24, "four_phonon_percent_of_heat_carrying_phonons_scattering": 9, "tunnelling_percent_of_conductivity": 22}, "structure": {"cell": {"a": 5.737, "c": 13.977}, "sites": [["Ba", "2b", 0, 0, 0.25], ["Ba", "4f", "1/3", "2/3", 0.0921], ["Mn", "4f", "1/3", "2/3", 0.6575], ["Sc", "2a", 0, 0, 0], ["O", "6h", 0.5218, 0.0436, 0.25], ["O", "12k", 0.1738, 0.3476, 0.5853]], "relaxed_in": "r²SCAN+U (U = 1.7 eV on Mn)", "starting_structure": "a guess, made by putting other elements into another crystal's structure, and relaxing or resizing it with learned potentials"}, "ground_state": {"method": "r²SCAN+U", "program": "dft", "energy_above_hull_meV_per_atom": 4, "magnetic_order": "ferromagnetic"}, "notes_on_the_results": {"notes": ["Those differ slightly, which adds to the error of any difference between the runs, and can by itself fail a check.", "In r²SCAN+U the crystal has no gap, or one of under 0.1 eV. Heat that electrons carry, which is most of a good metal's, is left out, and so is their scattering of phonons. In our test, InAs, InSb and black phosphorus, whose calculated gaps are under 0.1 eV, came within 13% of their measured conductivities. Cu, TiC and θ-TaN came within 15% of the lattice's part in published calculations that have that scattering, but W was 4 times as high. Al was about 2 to 3.5 times as high as published even without it. TiN, HfN, TaC and NbC, which were checked for their high values, were 4 to 9 times as high as published lattice parts.", "The conductivity would be 8% higher without four-phonon scattering, and unchanged in the relaxation-time approximation.", "Our own correction for the longest sound waves, which phono3py's mesh samples poorly, gives 17% of the conductivity.", "The grains' walls are taken to scatter every phonon. The conductivity in grains includes 0.45 W/(m K) of tunnelling, which was calculated again with the walls' scattering added to the modes' widths. The values by axis within one grain include tunnelling.", "Tunnelling isn't calculated again for the mean values without four-phonon scattering and with one isotope of each element, but is held at 0.45 W/(m K).", "By the fitted force constants, the lowest optical mode at Γ is 67 cm⁻¹, moving the atoms mostly perpendicular to c, with 67% of its kinetic energy on Ba (67% on Ba2) and 17% on O (16% on O2); and the lowest mode of the waves that double the cell, at A, is 39 cm⁻¹, moving the atoms mostly perpendicular to c, with 63% of its kinetic energy on Ba (42% on Ba2 and 20% on Ba1), 18% on O (13% on O2) and 13% on Mn. Under 40 cm⁻¹ the fit can be off by tens of cm⁻¹, and can hide a weak instability. A mode can be low because its atoms are heavy, so these shares needn't show which atom is held most loosely.", "At 600 K its phonons are strongly damped. Heat then also shifts their frequencies, which is left out, and can change the value by a third or more.", "In its harmonic spectrum, by frozen waves, a mode at Γ or on the zone's boundary is too soft, beside the calculation's noise, to be sure of its frequency or that it's real. Harmonic force constants are symmetric, but those from this crystal's frozen waves depart from that by up to 0.78 eV/Å², where under 0.01 is usual. So the waves' forces are unsound, perhaps because the electrons didn't keep one state as the atoms moved, and they don't show whether the crystal would distort. The same may have spoilt the numbers here.", "The remaining notes are on the crystal's structure and ground state.", "The ground state's Fermi level lies about 0.4 eV below a gap of about 2.6 eV, with 2 holes between them for every 30 atoms.", "The crystal comes out as a metal with its U, which suits insulators: a U favours moments, and an order of charges or orbitals that would open a gap can be missed."]}, "run_times": {"this_property": ["Drawing of randomly displaced supercells: 2 s on 4 vCPUs (AMD EPYC).", "r²SCAN+U single point, 45 runs (spin-polarised): from 1.9 min (90 atoms, 18 k-points) to 74 min (150 atoms, 36 k-points) on 16 vCPUs (AMD EPYC), summing to 7.6 h.", "r²SCAN+U single point (150 atoms, 36 k-points, spin-polarised): 44 min on 32 vCPUs (AMD EPYC).", "r²SCAN+U single point (150 atoms, 10 k-points, spin-polarised): 39 min on 16 vCPUs (AMD EPYC).", "r²SCAN+U single point, with its SCF unconverged, 2 runs (150 atoms, 20 k-points, spin-polarised): 93 min to 3.2 h each on 32 vCPUs (AMD EPYC).", "r²SCAN+U single point, out of memory (150 atoms, 20 k-points, spin-polarised): 19 s on 32 vCPUs (AMD EPYC).", "phono3py and FourPhonon, phonon Boltzmann transport with three-phonon scattering and randomly sampled four-phonon processes, after a fit of force constants to given forces (30 atoms, 147 three-phonon q-points): 3.3 min on 16 vCPUs (AMD EPYC).", "Together these used 309 vCPU-hours."]}}